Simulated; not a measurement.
{"formula": "CuMnFeS4", "space_group": "P4_122", "property": "surface energy and work function", "of": {"face": "(1 0 0)", "terminations": ["2 S, with 2 Fe at 0.10 Å beneath it as cut", "Cu2MnFeS4, with 2 S at 1.62 Å and 2 Mn at 1.72 Å beneath it as cut"]}, "method": {"name": "r²SCAN on a slab", "program": "dft", "known_error": "In our r²SCAN tests on four faces of Fe and Ni, work functions were 0.25 to 1.0 eV too low, and Fe's mean surface energy matched measurement; other magnets' are untested."}, "notes": ["The slab was started in the crystal's magnetic order, and no other was tried at the face.", "The surface stress is rough: in our test on one face of a metal, it went from 0.8 to 1.9 N/m with the mesh and the thickness.", "The moments are sizes, for each element's outermost atoms, however deep those lie. Each is within a sphere whose radius is about 0.4 of its atom's shortest bond, so a change in that bond at the face changes the value by that alone.", "The cut breaks 8.7 Fe–S (2.39 to 2.45 Å), 2.9 Cu–S (2.26 Å) and 2.9 Mn–S (2.37 Å) bonds per nm², for the two new faces together.", "The slab's two sides differ, so its energy and stress are their means, and any pair of numbers is in the order of the terminations.", "The slab is bare and stoichiometric. A learned potential (PET-OMat) chose its cut and starting positions, from which r²SCAN relaxed it, with its middle held. A reconstruction may have been missed, and no other thickness was tried.", "The remaining notes are on the crystal's structure and ground state.", "r²SCAN can give a metal moments that are too large, or that the real one lacks, and can choose the wrong order."], "caution": "The crystal's structure or ground state is in some doubt; see the notes after the results.", "values": {"mean_surface_energy_J_per_m2": 0.71, "work_function_eV": [5.66, 5.45], "mean_tensile_surface_stress_averaged_over_directions_N_per_m": 0.5, "outer_atoms_move_out_from_slab_middle_A": [{"S": -0.04}, {"Fe": -0.4, "Mn": -0.18, "S": 0.17, "Cu": -0.47}], "moment_within_spheres_of_topmost_atoms_μB": [{"Fe": 2.64, "Mn": 3.16}, {"Fe": 3.43, "Mn": 3.72}], "their_moment_within_spheres_in_the_crystal_μB": [{"Fe": 3.6, "Mn": 3.09}, {"Fe": 3.6, "Mn": 3.09}]}, "structure": {"cell": {"a": 6.967, "c": 9.844}, "sites": [["Cu", "4c", 0.2452, 0.2452, 0.375], ["Mn", "4a", 0, 0.2499, 0], ["Fe", "4b", 0.5, 0.2572, 0], ["S", "8d", 0.0147, 0.2461, 0.7613], ["S", "8d", 0.2445, 0.4854, 0.9978]], "relaxed_in": "r²SCAN", "starting_structure": "a calculated one from the Open Quantum Materials Database", "slab": {"atoms": 56, "thickness_A": 13.9, "surface_cell": {"a": 6.97, "b": 9.84, "gamma": 90.0}}}, "ground_state": {"method": "r²SCAN", "program": "dft", "energy_above_hull_meV_per_atom": 46, "magnetic_order": "antiferromagnetic", "kind_of_order_is_decided_in_this_method": false}, "notes_on_the_results": {"notes": ["Another cut of this face gives 0.7 J/m², as the mean of its two sides.", "Another cut of this face gives 0.8 J/m².", "The remaining notes are on the crystal's structure and ground state.", "The magnetic order is undecided, since the lowest states are too close to rank with confidence.", "The ground state's bands, in r²SCAN, touch or overlap only slightly, and that functional can close a real gap."]}, "run_times": {"this_property": ["The learned potential PET-OMat, first guess at the structure, which DFT may not use (28 atoms): 9 s on 4 vCPUs (Intel Xeon).", "The learned potential PET-OMat, screening and relaxations of candidate slabs, 4 runs: from 51 s (at most 96 atoms, 1 face) to 7.0 min (at most 132 atoms, 5 faces) on 16 vCPUs, summing to 11 min.", "r²SCAN relaxation in a fixed cell, 6 runs (spin-polarised, cell with vacuum): from 3.5 min (56 atoms, 24 k-points, 8 steps) to 13 min (56 atoms, 36 k-points, 9 steps) on 16 vCPUs, summing to 49 min.", "r²SCAN single point, 9 runs (spin-polarised): from 94 s (28 atoms, 448 k-points) to 15 min (84 atoms, 36 k-points, cell with vacuum) on 16 vCPUs, summing to 64 min.", "Together these used 33 vCPU-hours.", "These runs were for 6 cuts of its faces together."]}}